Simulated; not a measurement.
{"material": "amorphous Hf₄₇Si₂₄La₁₇Y₁₂ oxynitride with 12% N", "family": "amorphous high-κ oxides", "design": {"base": "Hf", "second": "La", "second_percent": 17, "third": "Si", "third_percent": 24, "fourth": "Y", "fourth_percent": 12, "nitrogen": 12}, "nominal_atomic_percent": {"Hf": 17.09, "La": 6.18, "N": 7.64, "O": 56.0, "Si": 8.73, "Y": 4.36}, "method": "One cell of this glass, which learned potentials quenched from the melt and DFT then relaxed. One cell's values scatter about the glass's. Springs kept the hot anions from pairing. So fast a quench leaves more disorder than a real glass has, and the composition may really crystallise or unmix. VASP then calculated the cells in r²SCAN+rVV10 at one k-point, without spin. A cell counts as relaxed if no force is over 0.15 eV/Å. A learned potential proposes how the ions follow a strain or a field, and directions in which it slides are pinned. That can leave one cell's modulus a fifth too high. The moduli are Voigt's averages, an upper bound. Neighbours are counted within 1.32 times the cation's usual distance to its three nearest anions, and their means are over the cations. The mean bond length averages each kind of bond's median. The formation energy is from the elements' crystals and molecules, whose runs had their own cutoff and k-meshes, with no correction. The electrons' responses are plain r²SCAN's. The spectrum is of independent electrons on a finer mesh, with the empty bands raised by HSE06's shift. Tauc's line is fitted where α is 30,000 to 200,000 per cm, and no gap is given where it ends well below the cells' lowest transitions. The index is at 633 nm, from ε∞ in a finite field, with that spectrum's dispersion.", "check_against_measurements": {"summary": "Against measurements on dense films and bulk glasses of oxides and oxynitrides, this method's mean error, and its root-mean-square error in a change, were: density 1% low and 5% (45 cases); Young's modulus 18% low and 21% (29 cases); index 1% high and 3% (34 cases); dielectric constant κ 3% low and 37% (76 cases); Tauc gap 13% low and 23% (31 cases, and 1 with no value). Over amorphous materials of all sorts, they were 1% high and 2% for 50 bond lengths, and 1% high and 13% for 53 coordination numbers. No formation energy or thermal conductivity was compared.", "properties": {"density": {"bar": "met", "least_change_taken_as_resolved": "12%"}, "Young's modulus": {"bar": "missed, with an error in a change of 21% (23% among films), against a bar of 11% and 64% for predicting no change", "least_change_taken_as_resolved": "26%"}, "refractive index": {"bar": "missed, with an error in a change of 4.1% among films, against a bar of 3.5% and 19% for predicting no change", "least_change_taken_as_resolved": "7%"}, "dielectric constant κ": {"bar": "missed, with an error in a change of 37% (45% among films), against a bar of 15% and 90% for predicting no change", "least_change_taken_as_resolved": "57%"}, "Tauc gap": {"bar": "missed, with an error in a change of 23%, against a bar of 9% and 39% for predicting no change", "least_change_taken_as_resolved": "26%"}, "mean bond length": {"bar": "missed, with an error in a change of 2.7% among films, against a bar of 2% and 22% for predicting no change", "least_change_taken_as_resolved": "4%"}, "mean coordination number": {"bar": "missed, with an error in a change of 13% (15% among films), against a bar of 10% and 69% for predicting no change", "least_change_taken_as_resolved": "17%"}}}, "atoms_in_the_cell": {"Hf": 17, "La": 6, "N": 8, "O": 55, "Si": 9, "Y": 4}, "density_g_per_cm3": 7.041, "youngs_modulus_gpa": 130.381, "mean_coordination": 6.056, "mean_bond_length_angstrom": 2.169, "formation_energy_ev_per_atom": -3.314, "static_dielectric_constant": 18.942, "refractive_index": 2.05, "tauc_gap_ev": 4.338, "bulk_modulus_gpa": 105.967, "shear_modulus_gpa": 50.343, "electronic_dielectric_constant": 4.066, "hse06_gap_between_levels_at_gamma_ev": 4.481, "failures": [], "structure_from_the_learned_potential": {"cubic_cell_side_angstrom": 10.902, "positions_angstrom": {"Hf": [[7.551, 7.811, 4.535], [7.898, 5.202, 10.22], [5.215, 2.711, 4.014], [9.475, 10.552, 3.316], [0.553, 7.206, 10.023], [9.171, 5.604, 3.199], [10.596, 2.627, 4.044], [10.582, 8.112, 5.944], [0.093, 10.312, 10.736], [10.085, 4.611, 7.856], [2.309, 2.749, 6.731], [10.42, 0.62, 7.043], [1.229, 5.608, 5.629], [7.634, 1.017, 5.628], [2.54, 1.95, 1.855], [4.828, 4.271, 0.588], [7.853, 2.293, 9.187]], "La": [[5.429, 10.112, 3.094], [2.226, 9.551, 7.545], [5.337, 7.953, 9.828], [1.177, 7.999, 2.872], [8.473, 8.008, 0.925], [4.406, 6.744, 5.946]], "N": [[1.769, 8.879, 10.421], [1.091, 3.595, 5.384], [9.67, 0.945, 5.103], [8.447, 1.035, 7.651], [10.609, 9.568, 7.362], [6.75, 3.065, 5.715], [4.297, 6.008, 1.915], [10.803, 6.276, 7.106]], "O": [[8.428, 3.693, 3.744], [7.643, 7.052, 9.421], [4.43, 10.456, 8.222], [9.051, 3.154, 10.701], [6.001, 10.871, 6.052], [4.299, 10.123, 10.877], [2.853, 3.943, 2.284], [1.144, 1.677, 3.176], [10.856, 9.355, 4.309], [6.998, 6.333, 2.93], [1.553, 0.898, 6.635], [5.83, 3.513, 2.31], [6.702, 1.354, 3.667], [4.03, 2.415, 0.436], [1.247, 2.704, 0.063], [3.066, 9.189, 2.093], [4.164, 4.994, 9.713], [9.147, 0.344, 10.433], [4.462, 4.647, 4.342], [9.497, 1.501, 2.502], [7.186, 9.529, 10.113], [0.31, 6.715, 0.982], [9.964, 5.576, 9.721], [2.673, 4.921, 7.257], [5.445, 4.992, 7.126], [7.786, 9.892, 4.263], [5.909, 2.474, 8.282], [6.761, 1.176, 10.693], [10.643, 4.25, 2.711], [9.032, 7.735, 3.122], [5.628, 8.098, 4.416], [7.955, 5.731, 5.117], [4.269, 2.672, 6.179], [10.726, 6.395, 4.359], [1.745, 7.759, 5.927], [6.143, 8.617, 7.559], [9.381, 3.751, 6.097], [1.703, 5.619, 9.62], [8.141, 4.167, 8.413], [2.503, 6.157, 3.988], [7.724, 10.421, 1.649], [1.934, 0.24, 0.731], [0.52, 3.103, 8.307], [2.804, 2.189, 8.793], [8.791, 5.469, 1.195], [3.996, 1.331, 3.161], [8.555, 8.061, 6.232], [3.542, 7.147, 8.319], [5.95, 8.297, 1.545], [3.988, 9.187, 6.094], [9.954, 8.635, 10.004], [6.584, 3.681, 10.637], [0.612, 0.73, 9.205], [10.433, 9.675, 1.646], [6.261, 6.093, 0.403]], "Si": [[3.06, 5.621, 8.723], [2.845, 9.747, 0.583], [8.018, 4.12, 5.308], [7.7, 10.782, 0.073], [5.581, 3.414, 6.96], [5.209, 9.809, 6.948], [5.813, 6.706, 1.899], [3.5, 5.184, 3.136], [1.316, 2.181, 9.443]], "Y": [[10.831, 4.398, 0.57], [8.385, 8.847, 8.262], [7.742, 2.552, 1.742], [4.646, 1.181, 9.681]]}}, "structure_relaxed_by_dft": {"cubic_cell_side_angstrom": 10.885, "positions_angstrom": {"Hf": [[7.547, 7.816, 4.534], [7.873, 5.189, 10.184], [5.209, 2.7, 4.02], [9.449, 10.545, 3.286], [0.554, 7.194, 10.015], [9.148, 5.606, 3.183], [10.581, 2.626, 4.029], [10.573, 8.107, 5.938], [0.106, 10.304, 10.716], [10.084, 4.606, 7.865], [2.316, 2.732, 6.715], [10.434, 0.639, 7.02], [1.212, 5.593, 5.604], [7.621, 0.979, 5.601], [2.528, 1.949, 1.853], [4.821, 4.263, 0.591], [7.858, 2.261, 9.178]], "La": [[5.387, 10.093, 3.113], [2.231, 9.518, 7.563], [5.33, 7.961, 9.802], [1.152, 8.022, 2.875], [8.472, 7.977, 0.898], [4.378, 6.723, 5.931]], "N": [[1.787, 8.848, 10.415], [1.116, 3.574, 5.348], [9.658, 0.961, 5.081], [8.426, 0.977, 7.628], [10.602, 9.567, 7.367], [6.755, 3.053, 5.718], [4.288, 5.989, 1.909], [10.806, 6.273, 7.119]], "O": [[8.418, 3.702, 3.752], [7.635, 7.061, 9.415], [4.432, 10.421, 8.225], [9.058, 3.156, 10.655], [5.927, 10.88, 6.001], [4.314, 10.097, 10.873], [2.797, 3.948, 2.266], [1.113, 1.629, 3.149], [10.815, 9.352, 4.311], [7.002, 6.347, 2.908], [1.581, 0.873, 6.624], [5.804, 3.514, 2.308], [6.705, 1.362, 3.646], [4.033, 2.401, 0.45], [1.247, 2.697, 0.062], [3.067, 9.201, 2.117], [4.147, 4.978, 9.699], [9.139, 0.345, 10.423], [4.429, 4.627, 4.333], [9.458, 1.511, 2.481], [7.17, 9.532, 10.099], [0.263, 6.724, 0.997], [9.936, 5.583, 9.709], [2.659, 4.902, 7.238], [5.426, 4.976, 7.131], [7.774, 9.9, 4.303], [5.915, 2.448, 8.279], [6.765, 1.185, 10.727], [10.612, 4.249, 2.7], [9.018, 7.75, 3.107], [5.615, 8.077, 4.41], [7.92, 5.741, 5.115], [4.276, 2.657, 6.171], [10.689, 6.391, 4.36], [1.743, 7.736, 5.906], [6.147, 8.611, 7.52], [9.393, 3.782, 6.087], [1.676, 5.576, 9.614], [8.132, 4.139, 8.391], [2.488, 6.159, 3.979], [7.746, 10.347, 1.671], [1.953, 0.246, 0.704], [0.546, 3.086, 8.265], [2.827, 2.162, 8.786], [8.753, 5.434, 1.184], [3.976, 1.338, 3.169], [8.556, 8.047, 6.233], [3.501, 7.139, 8.318], [5.931, 8.292, 1.531], [3.963, 9.157, 6.084], [9.962, 8.631, 9.97], [6.578, 3.664, 10.622], [0.614, 0.727, 9.186], [10.45, 9.676, 1.644], [6.247, 6.078, 0.394]], "Si": [[3.037, 5.599, 8.709], [2.854, 9.729, 0.589], [8.005, 4.128, 5.319], [7.695, 10.765, 0.107], [5.587, 3.393, 6.96], [5.191, 9.796, 6.922], [5.797, 6.702, 1.889], [3.474, 5.175, 3.123], [1.334, 2.175, 9.423]], "Y": [[10.82, 4.398, 0.569], [8.385, 8.879, 8.244], [7.738, 2.615, 1.738], [4.654, 1.174, 9.687]]}}, "run_times": ["melt and quench on the learned potential PET-MAD-S 1.6 (with VASP's single points, to correct its pressure), 6 runs (99 atoms): 7,010 to 11,855 s each on 4 vCPUs (AMD EPYC).", "r²SCAN+rVV10 relaxation in VASP, 6 runs (99 atoms): 766 to 2,687 s each on 16 vCPUs (AMD EPYC).", "r²SCAN response to a field in VASP, 4 runs (99 atoms): 1,599 to 3,975 s each on 16 vCPUs (AMD EPYC, Intel Xeon).", "r²SCAN response to a field in VASP (again, by damped steps, as the Born charges had missed their sum rule) (99 atoms): 2,317 s on 16 vCPUs (Intel Xeon).", "r²SCAN+rVV10 force constants in VASP, 4 runs (99 atoms): 771 to 2,150 s each on 16 vCPUs (AMD EPYC, Intel Xeon).", "r²SCAN+rVV10 elastic constants in VASP, 6 runs (99 atoms): 1,446 to 3,716 s each on 16 vCPUs (AMD EPYC, Intel Xeon).", "HSE06 levels in VASP, 4 runs (99 atoms): 295 to 410 s each on 16 vCPUs (AMD EPYC, Intel Xeon).", "r²SCAN optical spectrum in VASP, 4 runs (99 atoms): 1,001 to 2,058 s each on 16 vCPUs (AMD EPYC, Intel Xeon)."]}